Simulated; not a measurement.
{"material": "La₃In on CdTe(001)", "family": "metallic compounds on III–V and II–VI semiconductors", "design": {"semiconductor": "CdTe", "face": "(001)", "contact": "La3In"}, "name": "La₃In on CdTe(001)", "semiconductor": "CdTe", "semiconductor_face": "(001)", "contact": "La3In", "contact_structure": "relaxed from COD 1538828", "contact_space_group": "Pm-3m", "spin": "none, so any magnetic order is left out", "terminating_element": null, "segregated_element": null, "method": "Periodic cells of alternating semiconductor and contact, each with two interfaces and its own orientation of the contact, which takes the strain. The learned potential PET-MAD chose each cell's endings and arrangement. Our DFT code then relaxed all but the semiconductor's middle in r²SCAN (PAW, 480 eV). A barrier joins r²SCAN's Fermi level to the bulk's HSE06 band edges through the electrostatic potential in that middle, with spin–orbit coupling in the valence edge. It and the interface energy are means of the cell's two interfaces. The interface energy is against the bulk semiconductor and the strained contact, whose strain energy is the learned potential's, at the chemical potentials given, which are in the middle of any range that is left free, and against the pure element for any added atoms. That with no reservoir has each cell at the potentials that favour it least, of those that the two crystals allow. A relaxation has settled once its forces are under 0.12 eV/Å and the next step promises under 0.03 eV, or once they are under 0.35 eV/Å and two steps have gained under 0.03 eV.", "check_against_measurements": {"summary": "This method failed its comparison with measurements on such contacts. Against 47 published barriers of cleanly laid contacts on III–V crystals, nearly all pure metals and two on an antimony-covered face, it was 0.30 eV off (root mean square), and 0.19 eV too low on average. The difference between two contacts on one crystal was 0.22 eV off, which is worse than the 0.17 eV of predicting none, though the difference between two semiconductors under one metal did beat that. These compounds, the ordered alloys and interface energies are unchecked. So these values are this method's, and aren't known to be a real contact's.", "properties": {}}, "notes": ["every interface is clean and at 0 K; the search lets the outer 3 to 4 Å of each crystal mix, which for a reactive metal can take up most or all of the contact, as that may be only 11 Å thick", "the search is short and can miss the lowest arrangement, and the barriers have no image lowering or band bending", "the k-mesh is shifted to leave out the zone's centre, so states at a band's very edge aren't sampled; a negative barrier means that the Fermi level lies in the band, and its size is rough", "VASP supplied the band edges' small steps from the k-mesh to the true extrema, and the spin–orbit shift", "the comparison with measurements above has no II–VI crystal; in a separate one, electron barriers on ZnS, ZnTe and CdTe were nearly 0.4 eV too low"], "caution": "Some of these results are doubtful; see the notes after them.", "electron_barrier_eV": -0.29, "hole_barrier_eV": 1.53, "hse06_band_gap_eV": 1.24, "interface_energy_J_per_m2": -2.03, "interface_energy_with_no_reservoir_J_per_m2": -1.54, "values_are": "means over the cells", "cells_without_a_result": 0, "barrier_standard_error_eV": 0.14, "barrier_standard_error_is": "from the 0.14 eV by which such a contact's cells usually scatter", "chemical_potentials_against_the_elements_eV": {"Cd": -0.57, "Te": -0.57, "La": -0.26, "In": -0.79}, "cells": [{"contact_face": "(100)", "contact_strains_percent": [2.2, 2.2], "area_angstrom2": 107.6, "formula": "Cd33In12La46Te40", "electron_barrier_eV": -0.29, "hole_barrier_eV": 1.53, "interface_energy_J_per_m2": -2.03, "rough_electron_barriers_at_the_semiconductors_upper_and_lower_faces_from_the_field_in_its_middle_eV": [-0.42, -0.16], "depth_of_the_deepest_atom_whose_bonding_differs_from_the_bulks_angstrom": 5.1, "k_mesh": [4, 4, 1], "largest_force_eV_per_angstrom": 0.091, "relaxation_settled": true, "thickest_mixed_layer_angstrom": 6.4, "contact_atoms": 58, "contact_atoms_over_3.6_angstrom_from_the_semiconductors": 28, "structure_from_the_learned_potential": {"lattice_angstrom": [[4.639, 9.278, 0.0], [-9.278, 4.639, 0.0], [1.596, 4.795, 41.09]], "species": ["In", "In", "In", "In", "La", "La", "La", "La", "La", "La", "La", "Te", "Te", "La", "Te", "Te", "Te", "Te", "La", "La", "La", "La", "Cd", "Cd", "Cd", "La", "Te", "Cd", "Te", "Te", "Te", "Cd", "Cd", "Cd", "Cd", "Cd", "Te", "Te", "Te", "Te", "Te", "Cd", "Cd", "Cd", "Cd", "Cd", "Te", "Te", "Te", "Te", "Te", "Cd", "Cd", "Cd", "Cd", "Cd", "Te", "Te", "Te", "Te", "Te", "Cd", "Cd", "Cd", "Cd", "Cd", "Te", "Te", "Te", "Te", "Te", "Cd", "Cd", "Cd", "Cd", "Cd", "Te", "Te", "Te", "La", "Te", "Te", "La", "Cd", "La", "Cd", "La", "Te", "La", "Te", "Te", "La", "La", "Te", "Te", "Cd", "La", "La", "La", "La", "La", "La", "In", "Cd", "In", "In", "In", "La", "La", "La", "La", "La", "La", "La", "La", "La", "In", "La", "In", "La", "In", "La", "In", "La", "La", "La", "La", "La", "La", "La", "La"], "cartesian_positions_angstrom": [[-6.652, 3.206, -16.836], [-4.036, 6.881, -15.365], [1.144, 5.64, -16.617], [-1.616, 1.458, -15.684], [-5.155, 12.273, -15.48], [-7.5, 6.344, -15.46], [-1.217, 4.753, -14.687], [0.625, 8.465, -15.036], [-2.374, 9.872, -14.544], [-4.267, 3.427, -14.589], [-6.037, 9.436, -14.362], [-7.388, 3.901, -13.277], [2.407, 7.292, -12.507], [-1.307, 1.172, -12.279], [1.092, 3.34, -12.52], [0.065, 10.358, -12.376], [-2.703, 4.569, -11.795], [-3.899, 9.093, -11.789], [-0.925, 7.403, -11.689], [-5.446, 6.276, -11.993], [-2.287, 11.582, -10.481], [2.457, 5.047, -9.904], [-8.966, 4.781, -9.616], [1.994, 8.796, -9.52], [-2.58, 8.479, -8.879], [-2.667, 4.91, -8.602], [-5.287, 6.857, -8.774], [-0.007, 6.834, -8.726], [-4.534, 2.295, -8.265], [-0.068, 2.932, -8.377], [-4.42, 11.023, -8.17], [1.998, 6.973, -6.713], [-2.142, 2.231, -6.482], [-1.333, 7.048, -6.316], [-2.098, 11.604, -6.48], [-7.127, 6.968, -6.531], [2.32, 9.278, -4.92], [-2.32, 4.639, -4.92], [-2.32, 9.278, -4.92], [-6.959, 4.639, -4.92], [-6.959, 9.278, -4.92], [-4.639, 9.278, -3.28], [0.0, 0.0, -3.28], [0.0, 4.639, -3.28], [0.0, 9.278, -3.28], [-4.639, 4.639, -3.28], [-4.639, 11.598, -1.64], [0.0, 2.32, -1.64], [0.0, 6.959, -1.64], [0.0, 11.598, -1.64], [-4.639, 6.959, -1.64], [-2.32, 6.959, 0.0], [-2.32, 11.598, 0.0], [-6.959, 6.959, 0.0], [2.32, 6.959, 0.0], [-2.32, 2.32, 0.0], [-2.32, 9.278, 1.64], [-6.959, 4.639, 1.64], [-6.959, 9.278, 1.64], [2.32, 9.278, 1.64], [-2.32, 4.639, 1.64], [0.0, 4.639, 3.28], [0.0, 9.278, 3.28], [-4.639, 4.639, 3.28], [-4.639, 9.278, 3.28], [0.0, 0.0, 3.28], [0.0, 6.959, 4.92], [0.0, 11.598, 4.92], [-4.639, 6.959, 4.92], [-4.639, 11.598, 4.92], [0.0, 2.32, 4.92], [-6.898, 6.74, 6.627], [2.065, 7.286, 6.748], [-2.264, 2.51, 6.487], [-2.305, 7.272, 6.463], [-2.302, 11.557, 6.387], [-2.786, 4.93, 8.083], [-2.296, 9.393, 8.378], [-6.668, 8.838, 8.672], [-4.856, 11.604, 8.701], [-6.95, 4.377, 8.459], [2.949, 10.033, 8.855], [0.118, 11.555, 9.155], [0.75, 6.913, 9.251], [-0.381, 3.635, 9.681], [-4.956, 6.432, 9.977], [-1.936, 7.167, 11.044], [-2.926, 3.813, 11.668], [-6.253, 8.752, 11.938], [-4.712, 11.667, 11.93], [-0.672, 10.189, 12.045], [-6.557, 4.109, 11.92], [2.528, 9.604, 12.127], [0.694, 1.932, 12.144], [0.837, 6.456, 12.687], [-4.554, 6.478, 13.435], [-3.156, 9.702, 13.992], [-0.784, 4.075, 14.123], [-4.339, 3.121, 14.482], [-0.291, 8.51, 14.961], [3.075, 6.694, 15.191], [-7.778, 6.285, 15.226], [2.587, 10.229, 15.499], [-2.758, 6.086, 15.539], [-2.658, 12.423, 15.649], [-5.087, 8.094, 15.981], [0.04, 5.815, 16.797], [-0.026, 10.962, 17.922], [-1.832, 3.396, 17.967], [4.635, 9.448, 18.129], [-5.465, 5.161, 17.74], [-2.562, 7.535, 18.36], [1.769, 8.136, 18.221], [2.12, 3.94, 18.419], [-3.754, 10.506, 17.988], [-3.734, 4.505, 20.522], [2.332, 10.383, 20.617], [1.352, 1.846, 20.501], [-2.26, 12.508, 20.406], [-1.1, 9.268, 20.504], [-0.189, 5.838, 20.106], [3.644, 6.691, 20.439], [-4.781, 7.896, 20.87], [0.002, 11.926, 23.176], [-0.703, 3.402, 22.388], [4.699, 8.512, 22.82], [-6.414, 5.158, 23.376], [-2.476, 6.306, 22.941], [0.785, 8.176, 22.753], [1.999, 5.085, 22.637], [-2.911, 10.04, 22.888]]}, "structure_relaxed_in_r2scan": {"lattice_angstrom": [[4.639, 9.278, 0.0], [-9.278, 4.639, 0.0], [1.708, 4.778, 41.392]], "species": ["In", "In", "In", "In", "La", "La", "La", "La", "La", "La", "La", "Te", "Te", "La", "Te", "Te", "Te", "Te", "La", "La", "La", "La", "Cd", "Cd", "Cd", "La", "Te", "Cd", "Te", "Te", "Te", "Cd", "Cd", "Cd", "Cd", "Cd", "Te", "Te", "Te", "Te", "Te", "Cd", "Cd", "Cd", "Cd", "Cd", "Te", "Te", "Te", "Te", "Te", "Cd", "Cd", "Cd", "Cd", "Cd", "Te", "Te", "Te", "Te", "Te", "Cd", "Cd", "Cd", "Cd", "Cd", "Te", "Te", "Te", "Te", "Te", "Cd", "Cd", "Cd", "Cd", "Cd", "Te", "Te", "Te", "La", "Te", "Te", "La", "Cd", "La", "Cd", "La", "Te", "La", "Te", "Te", "La", "La", "Te", "Te", "Cd", "La", "La", "La", "La", "La", "La", "In", "Cd", "In", "In", "In", "La", "La", "La", "La", "La", "La", "La", "La", "La", "In", "La", "In", "La", "In", "La", "In", "La", "La", "La", "La", "La", "La", "La", "La"], "cartesian_positions_angstrom": [[-6.877, 3.09, -16.974], [-3.718, 6.768, -15.214], [1.198, 5.614, -16.626], [-1.678, 1.46, -15.833], [-5.304, 12.14, -15.492], [-7.54, 6.321, -15.608], [-1.033, 4.649, -14.571], [0.549, 8.475, -15.104], [-2.429, 9.887, -14.616], [-4.349, 3.353, -14.564], [-5.989, 9.282, -14.448], [-7.483, 3.846, -13.332], [2.122, 7.078, -12.604], [-1.316, 0.977, -12.446], [1.135, 3.13, -12.513], [-0.007, 10.27, -12.336], [-2.672, 4.308, -11.8], [-4.068, 9.153, -11.806], [-1.297, 7.354, -11.775], [-5.338, 6.192, -12.061], [-2.359, 11.545, -10.486], [2.44, 5.012, -9.985], [-8.968, 4.852, -9.637], [2.014, 8.88, -9.555], [-2.594, 8.494, -8.895], [-2.703, 4.933, -8.698], [-5.304, 6.842, -8.788], [-0.02, 6.848, -8.814], [-4.54, 2.252, -8.284], [-0.059, 2.917, -8.309], [-4.46, 11.032, -8.124], [1.962, 6.983, -6.788], [-2.193, 2.256, -6.479], [-1.397, 7.04, -6.403], [-2.103, 11.604, -6.505], [-7.112, 6.978, -6.545], [2.32, 9.278, -4.92], [-2.32, 4.639, -4.92], [-2.32, 9.278, -4.92], [-6.959, 4.639, -4.92], [-6.959, 9.278, -4.92], [-4.639, 9.278, -3.28], [0.0, 0.0, -3.28], [0.0, 4.639, -3.28], [0.0, 9.278, -3.28], [-4.639, 4.639, -3.28], [-4.639, 11.598, -1.64], [0.0, 2.32, -1.64], [0.0, 6.959, -1.64], [0.0, 11.598, -1.64], [-4.639, 6.959, -1.64], [-2.32, 6.959, 0.0], [-2.32, 11.598, 0.0], [-6.959, 6.959, 0.0], [2.32, 6.959, 0.0], [-2.32, 2.32, 0.0], [-2.32, 9.278, 1.64], [-6.959, 4.639, 1.64], [-6.959, 9.278, 1.64], [2.32, 9.278, 1.64], [-2.32, 4.639, 1.64], [0.0, 4.639, 3.28], [0.0, 9.278, 3.28], [-4.639, 4.639, 3.28], [-4.639, 9.278, 3.28], [0.0, 0.0, 3.28], [0.0, 6.959, 4.92], [0.0, 11.598, 4.92], [-4.639, 6.959, 4.92], [-4.639, 11.598, 4.92], [0.0, 2.32, 4.92], [-6.92, 6.642, 6.6], [2.113, 6.907, 6.782], [-2.251, 2.633, 6.629], [-2.309, 7.285, 6.505], [-2.317, 11.583, 6.429], [-2.902, 5.455, 8.579], [-2.136, 9.443, 8.385], [-6.499, 8.567, 8.752], [-4.821, 11.436, 8.888], [-7.031, 4.374, 8.526], [2.665, 9.574, 8.939], [0.255, 11.702, 9.028], [0.858, 6.638, 9.383], [-0.499, 3.355, 9.304], [-5.087, 6.442, 10.361], [-1.802, 7.072, 11.296], [-2.816, 3.678, 11.676], [-6.559, 8.876, 12.033], [-4.78, 11.613, 12.077], [-0.738, 10.177, 12.006], [-6.655, 3.951, 11.911], [2.44, 9.533, 12.132], [0.577, 1.863, 11.974], [0.84, 6.715, 13.06], [-4.829, 6.417, 13.386], [-3.219, 9.524, 14.006], [-0.694, 4.083, 14.143], [-4.36, 3.151, 14.427], [-0.393, 8.811, 15.208], [3.185, 7.013, 15.279], [-8.07, 5.915, 15.05], [2.548, 10.31, 15.744], [-2.728, 6.342, 15.24], [-2.611, 12.209, 15.756], [-5.895, 8.328, 15.469], [0.223, 5.897, 16.732], [-0.416, 11.173, 18.141], [-1.837, 3.585, 17.95], [4.862, 9.475, 18.315], [-5.345, 5.391, 17.357], [-2.416, 7.36, 18.254], [1.676, 8.03, 18.688], [2.026, 3.853, 18.494], [-3.932, 10.106, 17.782], [-3.843, 4.647, 20.599], [1.995, 10.656, 20.526], [1.592, 1.86, 20.783], [-2.363, 12.475, 20.626], [-1.426, 9.23, 20.691], [-0.319, 5.862, 20.399], [3.716, 6.469, 20.402], [-4.653, 7.968, 20.891], [0.264, 11.912, 23.287], [-0.758, 3.241, 22.37], [4.148, 8.72, 22.372], [-6.594, 4.872, 23.804], [-2.552, 6.275, 23.239], [0.688, 8.37, 22.975], [1.957, 5.088, 22.828], [-2.938, 10.091, 23.346]]}}], "notes_on_the_results": {"notes": ["in cell 1 the two interfaces together are rich in the semiconductor's anions, as the search could choose among a face's endings and add atoms; a real contact with fewer to draw on could have another barrier", "at electron barriers under 0.12 eV the Fermi level is inside r²SCAN's own conduction band, whose electrons may hold the barrier up", "in its cell the two crystals have mixed, so the interface isn't abrupt: the barrier there is that of the mixed layer found, and not of the contact's own crystal and face, and the interface energy includes the heat of that reaction, as far as this thin cell and short search let it go", "the search could add or remove atoms at the chemical potentials given, as if from a reservoir, and the interface energy includes what that gained; had the two crystals been their only source, with pure elements left over, the same cells would give −1.54 J/m², or less if those elements reacted in turn", "the calculated gap is 0.2 to 0.4 eV narrower than the measured one"]}, "run_times": ["structure search with the learned potential PET-MAD (131 atoms): 802 s on 16 vCPUs (AMD EPYC).", "r²SCAN relaxation in our DFT code (131 atoms): 1,207 s on 16 vCPUs (AMD EPYC).", "r²SCAN single point in our DFT code (131 atoms): 1,239 s on 60 vCPUs (Intel Xeon)."]}